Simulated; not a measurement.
{"formula": "AgCdInSe3", "space_group": "Cm", "property": "band gap", "method": {"name": "HSE06, without phonons or spin–orbit coupling, but for the values that name the coupling", "program": "dft", "known_error": "In our tests on 80 compounds of Cu or Ag, HSE06 missed the measured gap by 0.35 eV on average, and was usually too narrow."}, "notes": ["The change that spin–orbit coupling makes to the gap is from HSE06 made self-consistent with it."], "structure": {"cell": {"a": 14.226, "b": 4.26, "c": 6.13, "beta": 115.66}, "sites": [["Ag", "2a", 0, 0, 0], ["Cd", "2a", 0.3338, 0, 0.3316], ["In", "2a", 0.662, 0, 0.6448], ["Se", "2a", 0.1647, 0, 0.9035], ["Se", "2a", 0.498, 0, 0.2452], ["Se", "2a", 0.8305, 0, 0.5821]], "relaxed_in": "r²SCAN+rVV10", "starting_structure": "a calculated one, made by putting other elements into a structure from the Materials Project or the Crystallography Open Database and relaxing it with the learned potential PET-OMat"}, "values": {"band_gap_eV": 0.74, "gap_type": "direct", "valence_top_at": "Γ", "conduction_bottom_at": "Γ", "least_direct_gap_eV": 0.74, "band_gap_with_spin_orbit_eV": 0.71, "least_direct_gap_with_spin_orbit_eV": 0.71}, "ground_state": {"method": "r²SCAN+rVV10", "program": "dft", "energy_above_hull_meV_per_atom": 14, "band_gap_eV": 0.18, "magnetic_order": "none"}, "run_times": {"this_property": ["HSE06 single point with band energies, 3 runs (6 atoms): from 1.7 min (72 k-points, bands at 5 k-points) to 2.9 min (135 k-points, bands at 5 k-points) on 16 vCPUs (Intel Xeon), summing to 7.1 min.", "HSE06 single point, 3 runs (6 atoms): from 27 s to 58 s (both of those: 72 k-points) on 16 vCPUs (AMD EPYC), summing to 2.4 min.", "r²SCAN+SOC single point with band energies (6 atoms, 64 k-points, with a search for the band edges): 2.1 min on 16 vCPUs (Intel Xeon).", "HSE06+SOC single point (6 atoms, 72 k-points): 8.8 min on 16 vCPUs (AMD EPYC).", "HSE06+SOC single point with band energies (6 atoms, 72 k-points, bands at 5 k-points): 11 min on 16 vCPUs (AMD EPYC).", "r²SCAN single point, 2 runs (6 atoms): 7 s (60 k-points) and 13 s (243 k-points) on 4 vCPUs (AMD EPYC).", "r²SCAN single point with band energies (6 atoms, 135 k-points, bands at 205 k-points): 9 s on 16 vCPUs (AMD EPYC).", "r²SCAN single point with band energies, 2 runs (6 atoms, 135 k-points): 11 s (bands at 10 k-points) and 26 s (bands at 5 k-points) on 4 vCPUs.", "Together these used 8.5 vCPU-hours."]}}